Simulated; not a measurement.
{"fragment": "IrCl", "formula": "IrCl", "face": "Ir(111)", "about": "Part of a network of reactions for the thermal atomic layer deposition of Ir on itself. The slab was cut from the crystal at rev-vdW-DF2's lattice (a = 3.859 Å), and is 11.1 Å thick, with its lowest 67% of atoms held. In rev-vdW-DF2's tests of this slab with Cl, CO and an adatom, a finer k-mesh than the energies' moved an energy of adsorption by up to 0.02 eV (1.0%), a wider cell (where the site was the same) by 0.05 eV (2.3%), and more held layers by 0.06 eV (2.9%), where the percentages are of those energies' mean size.", "method": "Plane-wave PAW DFT. rev-vdW-DF2 made the structures and vibrations, from starts that learned potentials proposed, and r²SCAN+rVV10, optB88-vdW and RPBE are single points on those structures. optB88-vdW is close kin to rev-vdW-DF2, so their agreement shows little, and RPBE has no dispersion, so it binds large fragments too weakly. A star marks what is adsorbed. Each fragment is alone in its cell on a clean face, where a film that grows is crowded and rough. Energies are electronic, with no zero-point energy unless they say so. The slab is Ir96, with its lowest 64 atoms held, in a cell of 1.03 nm² by 27.5 Å, with a dipole correction. Its k-mesh is 2×2 shifted for structures and 3×3 shifted for energies, which are extrapolated from a Gaussian smearing of 0.2 eV. Each energy had a search for lower electronic states. rev-vdW-DF2's also tested for a magnet, and the other methods have spin only where it found one. Free molecules and solids were relaxed in rev-vdW-DF2 too, in cells and meshes of their own, and each method has one cutoff for them and the slab. Atoms count as bonded within 1.22 times the sum of their covalent radii plus 0.1 Å, and hollows of different stacking aren't told apart. Wavenumbers are with the slab held still, so by the reduced mass the stretch of a bond to one of its atoms is too low, by up to about half where that atom is much the lighter.", "search": "The learned potential PET-MAD relaxed 40 starts, which were made by docking it at random sites. It then tried 16 changes to the lowest. Another learned potential relaxed 48 more starts. DFT relaxed 3 of the proposed structures.", "known_errors": ["Against 9 binding energies of H, O and small molecules on Ru, Rh and Ir, derived from measurements, the mean absolute error was 0.33 eV (29% of the mean size) in rev-vdW-DF2, 0.49 (43%) in r²SCAN+rVV10, 0.33 (29%) in optB88-vdW and 0.29 (25%) in RPBE. In rev-vdW-DF2, all of them were too strong. RPBE's error is mostly that of NH₃ and two alkanes, which it binds too weakly or not at all. In rev-vdW-DF2, 7 differences between them of over 0.2 eV (0.61 on average) were 25% off, and 100% had the right sign. So rev-vdW-DF2 missed our pass mark (0.2 eV and 25%, with differences under 50% off and 85% right in sign). Trends between faces are barely tested. No measured case had a halogen, a precursor or a large ligand, or was on Mo or a compound.", "In all 26 whole reactions that were checked against tabulated enthalpies (of metal halides, carbonyls and RuO₄), all four methods put the way from the gaseous precursor to the film too far uphill, by a mean 1.6 to 1.9 eV a molecule (47% to 57% of the mean size). Their spread doesn't show this error, and how it's shared among the steps is unknown.", "A random 75 early fragments were searched again, about three times as hard and from another seed. In rev-vdW-DF2 that found a state over 0.1 eV lower (3% of a mean formation energy) in 6 of them, by at most 0.8 eV. The larger ones among them had had about 50 to 65 starts on PET-MAD, where later ones have 112."], "formation_energy_eV": {"reaction": "Ir(solid) + HCl(g) → IrCl* + 0.5 H2(g)", "rev-vdW-DF2": 0.02, "r²SCAN+rVV10": -0.05, "optB88-vdW": -0.1, "RPBE": 0.11, "range": "0.21 eV, of values near zero (0.12 eV without RPBE)", "signs": "differ, but only by RPBE's"}, "in_rev-vdW-DF2": {"bonded": "Ir to 3 Ir", "bonds_to_the_slab_Å": {"Ir1–Ir(s)": [2.46, 2.46, 2.46]}, "own_bonds_Å": {"Ir1–Cl2": 2.2}, "bader_charge_e": -0.12, "bader_charges_e": {"Ir1": 0.23, "Cl2": -0.35}, "work_function_eV": {"clean": 5.75, "with_it": 5.82}, "d_band_centre_of_the_bonded_atoms_when_clean_eV": -2.13, "largest_move_of_a_slab_atom_Å": 0.13, "wavenumbers_cm-1": "43 43 104 105 150 387", "poses_and_their_eV_above_it_on_the_structures_mesh": [["Ir to 3 Ir", 0.0], ["Ir to 3 Ir", 0.16], ["Ir to 3 Ir; Cl to 1 Ir", 0.66]], "structure_Å": "Ir1 0.00 0.00 1.86; Cl2 0.01 -0.01 4.06; Ir(s) -1.47 -0.83 0.07; Ir(s) 1.45 -0.84 0.06; Ir(s) -0.01 1.69 0.07"}, "run_times": ["a search for a fragment's poses with the learned potential PET-MAD (98 atoms): 146 s on 16 vCPUs (AMD EPYC).", "relaxations with a learned potential, and not DFT (98 atoms): 6 s on one shared H100.", "rev-vdW-DF2 relaxation of a slab, 4 runs (96 to 98 atoms): 58 to 231 s each on 16 vCPUs (AMD EPYC).", "rev-vdW-DF2 single point on a slab, with a search for lower electronic states, 3 runs (96 to 98 atoms): 30 to 693 s each on 16 vCPUs (AMD EPYC).", "r²SCAN+rVV10 single point on a slab, with a search for lower electronic states, 2 runs (96 to 98 atoms): 206 to 251 s each on 16 vCPUs (AMD EPYC).", "optB88-vdW single point on a slab, with a search for lower electronic states, 2 runs (96 to 98 atoms): 52 to 95 s each on 16 vCPUs (AMD EPYC).", "RPBE single point on a slab, with a search for lower electronic states, 2 runs (96 to 98 atoms): 39 to 74 s each on 16 vCPUs (AMD EPYC).", "rev-vdW-DF2 force constants of an adsorbate by finite differences in the DFT code (98 atoms): 458 s on 16 vCPUs (AMD EPYC)."]}